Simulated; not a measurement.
{"formula": "Ca2RhAu", "space_group": "P4/mmm", "property": "orbital make-up of the electronic states", "method": {"name": "r²SCAN, with Löwdin's projections of the states", "program": "our DFT code", "known_error": "In our tests on 61 crystals, our DFT code and VASP agreed within 0.05 eV on a centre and 1 point on a share nine times in ten, but another choice of orbitals often changes a share by 10 to 60% of itself, and typically moves a centre by 0.1 eV, or by 0.3 for an early metal's d and 0.7 for a metal's p."}, "notes": ["Our DFT code projects the states on free atoms' orbitals, made orthogonal by Löwdin's method, and our own script averages over energy, so counts and shares are approximate.", "A shell's centre is the mean energy of the middle 80% of its filled states, over all its element's atoms, and its marks are the means around their 10% and 90% points. Its count includes its share of the bonds, so a formally empty shell has one too.", "Energies are from the Fermi level, and states are counted down to −12 eV. A shell may have gaps between its marks, so its centre is a mean and needn't be a level. Weight in a distant band can pull a mark far out, and the centre too.", "Densities of states are of both spins, and are converged to about 5%, except beside narrow peaks and in dips. Those at the Fermi level are averaged over about 0.1 eV, so beside a steep edge they take in its tail.", "The empty d shell of Ca is projected on for the shares, and not for the counts.", "The d shell of Ca is wide enough to take in part of the neighbours' states, so its weight at the Fermi level can be too high.", "These states are calculated without spin–orbit coupling, which would split Au 5d."], "caution": "Some of these results are doubtful; see the notes after them.", "values": {"filled_shells": {"Rh 4d": {"electrons_per_atom": 9.0, "centre_eV": -1.65, "lower_mark_eV": -2.4, "upper_mark_eV": -1.0}, "Au 5d": {"electrons_per_atom": 9.9, "centre_eV": -4.79, "lower_mark_eV": -5.2, "upper_mark_eV": -4.1}}, "states_at_the_fermi_level_per_eV_per_atom": 0.26, "mean_states_per_eV_per_atom_in_ranges_from_the_fermi_level": {"−1.5 to 0 eV": 0.83, "−0.3 to 0 eV": 0.24, "0 to 0.3 eV": 0.34, "0 to 1.5 eV": 0.5}, "shares_at_the_fermi_level_percent": {"Ca 3d": 35, "Rh 4d": 20, "Au 5d": 2, "the rest": 43}, "states_at_the_fermi_level_per_eV_per_atom_of_its_element": {"Ca 3d": 0.18, "Rh 4d": 0.21, "Au 5d": 0.02}}, "structure": {"cell": {"a": 3.445, "c": 7.257}, "sites": [["Ca", "2g", 0, 0, 0.2315], ["Rh", "1c", 0.5, 0.5, 0], ["Au", "1d", 0.5, 0.5, 0.5]], "relaxed_in": "r²SCAN", "starting_structure": "a calculated one from the Alexandria database"}, "ground_state": {"method": "r²SCAN", "program": "our DFT code", "energy_above_hull_meV_per_atom": 49, "magnetic_order": "none"}, "notes_on_the_results": {"notes": ["Within 1.5 eV of the Fermi level the density of states, per eV and atom and averaged over about 0.1 eV, is highest (2.16) at −1.30 eV. It stays above half of that from −2.28 to −1.07 eV, which reaches beyond those 1.5 eV. Within 1.5 eV of the Fermi level it is lowest (0.23) at −0.20 eV.", "The rest of the states lies in shells that aren't named, such as most elements' outer s, or in no orbital, as between the atoms. At the Fermi level it is so large that the named shells are a poor description. Most metals' empty p shells aren't projected on, so their neighbours' counts and shares take in part of that weight.", "The remaining notes are on the crystal's structure and ground state.", "Spin–orbit coupling takes the ground state's density of states at the Fermi level from 0.26 to 0.32 per eV per atom."]}, "run_times": {"this_property": ["Our DFT code, r²SCAN single point with density of states, 2 runs (4 atoms, 500 k-points, 3,249-point k-mesh for the density of states): 17 to 18 s each on 4 vCPUs (AMD EPYC).", "Of these, the runs added for the analysis of the shells (methods run: r²SCAN) used 72 vCPU-seconds.", "Of these, the runs added for the analysis of the Fermi level (methods run: r²SCAN) used 68 vCPU-seconds.", "A calculation may also rest on runs that weren't added for it."]}}